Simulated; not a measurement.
{"formula": "Co2NiSi2", "space_group": "P4/mbm", "property": "magnetic ground state among collinear orders", "method": {"name": "r²SCAN", "program": "dft", "known_error": "On metals of V to Ni other than oxides and halides in our tests, it told rightly whether a magnet has a net moment or is an antiferromagnet in 82 of 96, made strong magnets' net moments 14% too large on average, and gave moments to 13 of 22 that have no magnetic order. Its competing phases and elements may have used any of our builds. Put on one zero, their energies agreed within 0.13 meV per atom in nine of ten, but about one magnetic run in fifty ended in another state."}, "notes": ["The moments are spins alone, and a site's is that within a sphere whose radius is about 0.4 of its atom's shortest bond.", "r²SCAN puts the magnetic metals Cr, Fe and Co too low in energy beside many of their compounds, so one that has been made can seem unstable, most of all where that element is among its competing phases.", "Plain r²SCAN's moments in the antiferromagnetic metals that we tested were about right where the measured ones are large, but 1 to 2 μB too high where those are about 2 μB or less. Plain r²SCAN also gives moments, small or large, to many metals that have no magnetic order."], "caution": "Some of these results are doubtful; see the notes after them.", "values": {"magnetic_order": "antiferromagnetic", "kind_of_order_is_decided_in_this_method": false, "net_moment_μB_per_formula_unit": 0.0, "site_moments_μB": {"Co": [0.29, -0.29], "Ni": [0.15, -0.15, 0.0]}, "list_of_orders": [{"order": "the ground state's order (spins opposed in all of the Co–Co pairs at 2.63 Å and half at 3.51 Å)", "energy_meV_per_magnetic_atom": -2.4}, {"order": "no moments", "energy_meV_per_magnetic_atom": 0}]}, "structure": {"cell": {"a": 6.46, "c": 2.583}, "sites": [["Co", "4g", 0.1445, 0.6445, 0], ["Ni", "2b", 0, 0, 0.5], ["Si", "4h", 0.3479, 0.8479, 0.5]], "relaxed_in": "r²SCAN", "starting_structure": "a calculated one from the Alexandria database"}, "ground_state": {"method": "r²SCAN", "program": "dft", "energy_above_hull_meV_per_atom": 108}, "notes_on_the_results": {"notes": ["By their coarse meshes of k-points, the list's energies can be several meV off.", "The magnetic order is undecided, since the lowest states are too close to rank with confidence. The values are for one of them. Spins are parallel out to 2.58 Å, and opposed in all of the Co–Co pairs at 2.64 Å and in all of the Co–Ni pairs at 2.80 Å. DFT often gives a metal weak moments that the real one lacks, so this one's may not be real.", "This is the lowest state found from 12 collinear starts. The list's distances and energies, per magnetic atom, are from rougher runs with fewer k-points, on the structure relaxed from parallel spins. With the two compared states relaxed and with the full k-points, this state lies 2.0 meV per magnetic atom below the state without moments. The atoms that count as magnetic here are all of the Co and half of the Ni."]}}